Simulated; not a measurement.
{"formula": "FeSnOS", "space_group": "P4/nmm", "property": "surface energy and work function", "of": {"face": "(0 0 1)", "terminations": ["Fe, with 2 O at 0.16 Å beneath it as cut", "Sn, with S at 0.18 Å beneath it as cut"]}, "method": {"name": "r²SCAN on a slab", "program": "dft", "known_error": "In our r²SCAN tests on four faces of Fe and Ni, work functions were 0.25 to 1.0 eV too low, and Fe's mean surface energy matched measurement; other magnets' are untested."}, "notes": ["The slab was started in the crystal's magnetic order, and no other was tried at the face.", "The surface stress is rough: in our test on one face of a metal, it went from 0.8 to 1.9 N/m with the mesh and the thickness.", "The moments are sizes, for each element's outermost atoms, however deep those lie. Each is within a sphere whose radius is about 0.4 of its atom's shortest bond, so a change in that bond at the face changes the value by that alone.", "The cut breaks 6.1 Fe–S (2.89 Å) and 6.1 Fe–Sn (3.02 Å) bonds per nm², for the two new faces together.", "The slab's two sides differ, so its energy and stress are their means, and any pair of numbers is in the order of the terminations.", "The slab is bare and stoichiometric. A learned potential (PET-OMat) chose its cut and starting positions, from which r²SCAN relaxed it, with its middle held. A reconstruction may have been missed, and no other thickness was tried.", "The values leave out spin–orbit coupling.", "The remaining notes are on the crystal's structure and ground state.", "Without a U, r²SCAN can turn an insulating sulfide or selenide with moments into a metal, as r²SCAN did GaV₄S₈ in our tests, though most such metals had no gap in HSE06 either.", "r²SCAN can give a metal moments that are too large, or that the real one lacks, and can choose the wrong order."], "caution": "Some of these results are doubtful; see the notes after them.", "values": {"mean_surface_energy_J_per_m2": 0.2, "work_function_eV": [4.06, 3.72], "mean_tensile_surface_stress_averaged_over_directions_N_per_m": 0.5, "outer_atoms_move_out_from_slab_middle_A": [{"Fe": 0.01}, {"Sn": 0.1}], "moment_within_spheres_of_topmost_atoms_μB": [{"Fe": 3.37}, {"Fe": 3.37}], "their_moment_within_spheres_in_the_crystal_μB": [{"Fe": 3.39}, {"Fe": 3.39}]}, "structure": {"origin_choice": 2, "cell": {"a": 4.033, "c": 8.596}, "sites": [["Fe", "2c", 0.25, 0.25, 0.018], ["Sn", "2c", 0.25, 0.25, 0.6667], ["O", "2a", 0.75, 0.25, 0], ["S", "2c", 0.25, 0.25, 0.3537]], "relaxed_in": "r²SCAN", "starting_structure": "a calculated one from the Open Quantum Materials Database", "slab": {"atoms": 64, "thickness_A": 17.2, "surface_cell": {"a": 5.7, "b": 11.41, "gamma": 90.0}}}, "ground_state": {"method": "r²SCAN", "program": "dft", "energy_above_hull_meV_per_atom": 189, "magnetic_order": "antiferromagnetic", "kind_of_order_is_decided_in_this_method": false}, "notes_on_the_results": {"notes": ["The atoms of so soft a crystal can stay where the learned potential left them, with forces under the limit, so the outer atoms' moves are unsure.", "The remaining notes are on the crystal's structure and ground state.", "The magnetic order is undecided, since the states that were compared may fill their orbitals differently.", "In its magnetic order, a distortion shifts atoms by up to 0.01 Å, which is averaged out in the structure that is given."]}, "run_times": {"this_property": ["The learned potential PET-OMat, first guess at the structure, which DFT may not use (32 atoms): 11 s on 4 vCPUs (AMD EPYC).", "The learned potential PET-OMat, screening and relaxations of candidate slabs, 2 runs: 3.4 min (at most 96 atoms, 5 faces) and 4.0 min (at most 133 atoms, 2 faces) on 16 vCPUs.", "r²SCAN relaxation in a fixed cell (64 atoms, 28 k-points, spin-polarised, cell with vacuum, 7 steps): 8.3 min on 16 vCPUs (Intel Xeon).", "r²SCAN single point, 2 runs (spin-polarised): 91 s (32 atoms, 400 k-points) and 4.3 min (64 atoms, 50 k-points, cell with vacuum) on 16 vCPUs.", "Together these used 5.8 vCPU-hours."]}}